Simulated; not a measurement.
{"formula": "Sr3Ta2O8", "space_group": "R-3m", "property": "Bader charges", "method": {"name": "r²SCAN, with Bader's analysis of the density", "program": "our DFT code", "known_error": "In our tests on over 100 crystals, our DFT code's and VASP's mean charges of an element differed by 0.01 e in the median, and by about 0.3 e at most, in perchlorates, where our DFT code's match a calculation with all the electrons."}, "notes": ["A Bader charge is not an oxidation state: in a salt it's usually smaller, and in an alloy it also counts how the atoms share the space.", "Our own script averages the atoms' charges, and gives any maximum of the density on a bond between two like atoms of a non-metal or metalloid to those atoms.", "The values leave out spin–orbit coupling.", "The remaining notes are on the crystal's structure and ground state.", "In a wide-gap oxide of Ti, V, Nb, Ta, Mo or W, the gap in r²SCAN is typically 0 to 15% below the measured edge of absorption, by our tests."], "values": {"mean_charges_e": {"Sr": 1.66, "Ta": 2.76, "O": -1.32}, "mean_basin_volumes_Å3": {"Sr": 17.2, "Ta": 11.4, "O": 16.2}}, "structure": {"cell": {"a": 5.939, "c": 20.08}, "sites": [["Sr", "3a", 0, 0, 0], ["Sr", "6c", 0, 0, 0.1941], ["Ta", "6c", 0, 0, 0.4039], ["O", "6c", 0, 0, 0.3127], ["O", "18h", 0.1631, 0.8369, 0.1007]], "relaxed_in": "r²SCAN", "starting_structure": "a calculated one from the Alexandria database"}, "ground_state": {"method": "r²SCAN", "program": "our DFT code", "energy_above_hull_meV_per_atom": 95, "magnetic_order": "none"}, "notes_on_the_results": {"notes": ["The remaining notes are on the crystal's structure and ground state.", "Another structure of this formula, one from the Materials Project in space group C2/c, lies 27 meV per atom below the crystal."]}, "run_times": {"this_property": ["Our DFT code, r²SCAN single point with Bader charges (13 atoms, 200 k-points): 16 s on 4 vCPUs (AMD EPYC)."]}}